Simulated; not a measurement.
{"formula": "RbHgPaCl6", "space_group": "P-31c", "property": "relaxed structure and formation energy", "method": {"name": "r²SCAN+rVV10", "program": "dft", "known_error": "On compounds of Pa to Cm in our tests, with or without rVV10, it missed over 50 measured formation enthalpies by 0.07 to 0.08 eV per atom and 147 volumes by 2.2% on average. Its competing phases and elements may have used any of our builds. Put on one zero, their energies agreed within 0.13 meV per atom in nine of ten, but about one magnetic run in fifty ended in another state."}, "notes": ["A learned potential took the relaxation's first steps, and DFT finished it. No distortion of lower symmetry was looked for, except any that an order of spins or orbitals brings, so the crystal may be unstable against one.", "The values with spin–orbit coupling rest on a further run, with no atom moved. All the others leave it out. With Pa to Cm we haven't tested the coupling's effect on the formation energy against measurement, and it can differ much between functionals and between programs.", "The hull is built from a list of measured and predicted phases of these elements, in the same method. Most of those were relaxed by a learned potential and then loosely by DFT, which in a few left the potential's cell as it was.", "In our tests the cohesive energies of Th to Cm missed by up to 1 eV per atom.", "Our list of phases has no other structure of this formula, so none was compared.", "Few compounds of Pa have been made, so a missing competing phase is likelier than usual.", "Protactinium has no stable isotope, so this crystal is radioactive.", "Where empty 5f levels set the gap, that in r²SCAN+rVV10 can be far narrower than a hybrid functional's, and we haven't tested it against measurement.", "With spin–orbit coupling a gap in r²SCAN+rVV10 is usually too narrow, so it needn't be nearer the real one than the gap without."], "caution": "Some of these results are doubtful; see the notes after them.", "values": {"formation_energy_eV_per_atom": -1.924, "energy_above_hull_meV_per_atom": 105, "cohesive_energy_eV_per_atom": 3.74, "band_gap_eV": 1.03, "gap_is_direct": true, "least_direct_gap_eV": 1.03, "density_g_per_cm3": 3.72, "volume_Å3_per_atom": 36.16, "magnetic_order": "none", "formation_energy_with_spin_orbit_eV_per_atom": -1.923, "band_gap_with_spin_orbit_eV": 0.89, "least_direct_gap_with_spin_orbit_eV": 0.89, "dimensions_of_bonding": 3, "is_polar": false, "nearest_neighbours_Å": {"Pa–Cl": 2.55, "Rb–Cl": 3.4, "Hg–Cl": 3.41}, "neighbours": {"Rb": "6 Cl at 3.40 Å", "Hg": "6 Cl at 3.41 Å", "Pa": "6 Cl at 2.55 Å [PaCl₆ octahedron]", "Cl": "1 Pa at 2.55 Å, 1 Rb at 3.40 Å and 1 Hg at 3.41 Å"}, "lowest_mixture_of_other_formulas": [{"formula": "RbPaCl6", "space_group": "R-3", "share_of_atoms": 0.889, "formation_energy_eV_per_atom": -2.283, "structure_is_from": "our own calculations"}, {"formula": "Hg", "share_of_atoms": 0.111}], "energy_above_that_mixture_meV_per_atom": 105}, "structure": {"cell": {"a": 8.226, "c": 11.105}, "sites": [["Rb", "2c", "1/3", "2/3", 0.25], ["Hg", "2b", 0, 0, 0], ["Pa", "2d", "2/3", "1/3", 0.25], ["Cl", "12i", 0.0746, 0.4143, 0.6193]], "relaxed_in": "r²SCAN+rVV10", "before_relaxation": {"source": "a calculated one from the Alexandria database", "space_group": "P-31c", "cell": {"a": 8.261, "c": 14.087}, "sites": [["Rb", "2c", "1/3", "2/3", 0.25], ["Hg", "2b", 0, 0, 0], ["Pa", "2d", "2/3", "1/3", 0.25], ["Cl", "12i", 0.0742, 0.4179, 0.6454]]}}, "notes_on_the_results": {"notes": ["The crystal's relaxation moved far from the starting structure.", "Through its 6 Cl, Hg shares corners with 6 Pa. Through its 6 Cl, Pa shares corners with 6 Hg. That count leaves out Rb.", "The crystal's strongest bonds, judged by their lengths, formed layers before its relaxation, and now form a three-dimensional network. A bond that joins them, Hg–Cl, has shortened from 3.79 to 3.41 Å.", "The formation energy is relative to bcc Rb, solid Hg, tetragonal Pa and Cl₂ molecules.", "No moments survive from a start with parallel spins.", "The band gap is direct, at Γ."]}, "run_times": {"relaxation_and_ground_state": ["The learned potential PET-MAD, first guess at the structure, which DFT may not use (18 atoms): 12 s on 4 vCPUs (Intel Xeon).", "r²SCAN+rVV10 single point, 2 runs (18 atoms): 13 s (12 k-points) and 25 s (18 k-points, spin-polarised) on 4 vCPUs (Intel Xeon).", "r²SCAN+rVV10 relaxation, 3 runs (18 atoms): from 5 s (18 k-points, 2 steps) to 14 s (18 k-points, 9 steps) on 16 vCPUs, summing to 25 s.", "r²SCAN+rVV10 single point with band energies, 2 runs (18 atoms, 18 k-points): 9 s (bands at 32 k-points) and 12 s (bands at 11 k-points) on 16 vCPUs.", "r²SCAN+rVV10+SOC single point with band energies, 2 runs (18 atoms, 12 k-points): 9 s (bands at 8 k-points) and 11 s (with a search for the band edges over many further k-points) on 16 vCPUs (AMD EPYC).", "Together these used 21 vCPU-minutes."]}}